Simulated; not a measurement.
{"formula": "VMo2B4", "space_group": "Immm", "property": "relaxed structure and formation energy", "method": {"name": "r²SCAN", "program": "dft", "known_error": "On magnetic metals in our tests, it missed measured formation enthalpies by 0.08 eV per atom and volumes by 2% on average. Its competing phases and elements may have used any of our builds. Put on one zero, their energies agreed within 0.13 meV per atom in nine of ten, but about one magnetic run in fifty ended in another state."}, "notes": ["A learned potential took the relaxation's first steps, and DFT finished it. No distortion of lower symmetry was looked for, except any that an order of spins or orbitals brings, so the crystal may be unstable against one.", "The hull is built from a list of measured and predicted phases of these elements, in the same method. Most of those were relaxed by a learned potential and then loosely by DFT, which in a few left the potential's cell as it was.", "In our tests the cohesive energies of 22 transition metals missed by 0.4 eV per atom on average, and a compound carries its elements' errors in proportion.", "The states at the Fermi level are averaged over about 0.1 eV.", "A label such as B1 counts that element's sites, in the structure's order.", "The formation energy is relative to bcc V, bcc Mo and α-rhombohedral B.", "Our list of phases has no other structure of this formula, so none was compared."], "caution": "Some of these results are doubtful; see the notes after them.", "values": {"formation_energy_eV_per_atom": -0.608, "energy_above_hull_meV_per_atom": 24, "cohesive_energy_eV_per_atom": 6.42, "band_gap_eV": 0.0, "states_at_fermi_level_per_eV_per_atom": 0.34, "unenhanced_sommerfeld_coefficient_mJ_per_K2_per_mol_of_atoms": 0.81, "density_g_per_cm3": 7.34, "volume_Å3_per_atom": 9.24, "magnetic_order": "antiferromagnetic", "kind_of_order_is_decided_in_this_method": false, "net_moment_μB_per_formula_unit": 0.0, "dimensions_of_bonding": 3, "is_polar": false, "nearest_neighbours_Å": {"B–B": 1.72, "Mo–B": 2.28, "V–B": 2.33}, "neighbours": {"V": "12 B (8 at 2.33 and 4 at 2.36 Å), 4 Mo at 2.96 Å and 4 V (2 at 3.04 and 2 at 3.09 Å)", "Mo": "7 B (2 at 2.28, 4 at 2.30 and 1 at 2.55 Å), 8 Mo (4 at 2.82, 2 at 3.04 and 2 at 3.09 Å) and 2 V at 2.96 Å", "B1": "3 B (1 at 1.72 and 2 at 1.78 Å), 2 Mo at 2.28 Å and 4 V at 2.33 Å", "B2": "2 B at 1.78 Å (117° apart), 5 Mo (4 at 2.30 and 1 at 2.55 Å) and 2 V at 2.36 Å"}, "lowest_mixture_of_other_formulas": [{"formula": "MoB", "space_group": "I4_1/amd", "share_of_atoms": 0.571, "formation_energy_eV_per_atom": -0.525, "structure_is_from": "the Materials Project"}, {"formula": "VB2", "space_group": "P6/mmm", "share_of_atoms": 0.429, "formation_energy_eV_per_atom": -0.774, "structure_is_from": "the Materials Project"}], "energy_above_that_mixture_meV_per_atom": 24}, "structure": {"cell": {"a": 3.042, "b": 3.094, "c": 13.746}, "sites": [["V", "2a", 0, 0, 0], ["Mo", "4j", 0.5, 0, 0.1847], ["B", "4i", 0, 0, 0.4375], ["B", "4j", 0.5, 0, 0.37]], "relaxed_in": "r²SCAN", "before_relaxation": {"source": "a guess, made by putting other elements into a structure that a learned potential had relaxed, and scaling its cell", "space_group": "Immm", "cell": {"a": 3.02, "b": 3.139, "c": 13.666}, "sites": [["V", "2a", 0, 0, 0], ["Mo", "4j", 0.5, 0, 0.1842], ["B", "4i", 0, 0, 0.4377], ["B", "4j", 0.5, 0, 0.3691]]}}, "notes_on_the_results": {"notes": ["The magnetic order is undecided, since the lowest states are too close to rank with confidence. Only some starts reach its moments, and DFT often gives such a metal moments that the real one lacks, so this one's may not be real."]}, "run_times": {"relaxation_and_ground_state": ["The learned potential PET-OMat, first guess at the structure, which DFT may not use (7 atoms): 8 s on 4 vCPUs (AMD EPYC).", "r²SCAN single point, 8 runs: from 6 s (7 atoms, 512 k-points, light settings) to 15 s (14 atoms, 256 k-points, spin-polarised, light settings) on 4 vCPUs (AMD EPYC), summing to 78 s.", "r²SCAN single point, 4 runs (14 atoms, spin-polarised): from 7 s (288 k-points, light settings) to 38 s (800 k-points) on 16 vCPUs (AMD EPYC), summing to 66 s.", "r²SCAN relaxation (7 atoms, 576 k-points, 6 steps): 11 s on 4 vCPUs (AMD EPYC).", "r²SCAN relaxation, 2 runs (5 steps): 11 s (7 atoms, 1,600 k-points) and 48 s (14 atoms, 800 k-points, spin-polarised) on 16 vCPUs (AMD EPYC).", "r²SCAN single point with band energies (14 atoms, 800 k-points, bands at 498 k-points, spin-polarised): 37 s on 16 vCPUs (AMD EPYC).", "Together these used 50 vCPU-minutes."]}}